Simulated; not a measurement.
{"series": "CH3CH2I* → CH3CHI* + H* on Ir(111)", "what_changes": "the layer that covers the face", "about": "These values are gathered from the members' own records, and the series may have further members that aren't given here. A pair of members is compared in the methods that have both. The methods disagree on it if two put it in opposite orders, each by more than any stated margin, and it's otherwise too close to tell if one is within that margin. Signs are counted likewise. A percentage is null where the mean size is within the margin. Agreement between methods doesn't show that they're right.", "quantities": [{"quantity": "the top above the free molecule, in eV", "methods_and_checks": ["Plane-wave PAW DFT. rev-vdW-DF2 made the structures and vibrations, from starts that learned potentials proposed, and r²SCAN+rVV10, optB88-vdW and RPBE are single points on those structures. optB88-vdW is close kin to rev-vdW-DF2, so their agreement shows little. RPBE has no dispersion, so it binds large fragments too weakly, to the slab and to each other. A star marks what is adsorbed. Energies are electronic, with no zero-point energy unless they say so. PET-MAD ran with D3 dispersion. A covered cell keeps its whole layer, and no barrier to getting through that is counted. Against 15 barriers of small molecules on Ru, Rh, Ir and NiAl, derived from measurements (three are those of functionals that match molecular beams, one of them RPBE), the mean absolute error was 0.41 eV (46% of the mean size) in rev-vdW-DF2, 0.50 (55%) in r²SCAN+rVV10, 0.35 (39%) in optB88-vdW and 0.16 (18%) in RPBE. On average rev-vdW-DF2 put the 7 from the gas 0.56 eV (77%) too low, the 5 splittings on the surface 0.29 eV (31%) too low and the 3 recombinations 0.28 eV (22%) too high. In rev-vdW-DF2, 29 differences between them of over 0.2 eV (0.87 on average) were 58% off, and 86% had the right sign. So rev-vdW-DF2 missed our pass mark (0.2 eV and 25%, with differences under 50% off and 85% right in sign). RPBE met it. Trends between faces are barely tested. No measured case had a halogen, a precursor or a large ligand, or was on Mo or a silicide. That check is of clean faces. Among spectators only two values were checked, water's binding among O on Ru and CO's barrier to burning among O on Rh (with 0.44 of a layer, against the measured 0.5), and the mean absolute error was 0.18 eV (20% of the mean size) in rev-vdW-DF2, 0.33 (37%) in r²SCAN+rVV10, 0.18 (21%) in optB88-vdW and 0.27 (30%) in RPBE. These are too few for a pass."], "members": [{"member": "none", "rev-vdW-DF2": -0.37, "r²SCAN+rVV10": -0.64, "optB88-vdW": -0.3, "RPBE": 0.83}, {"member": "(Cp)*, 3 in the cell, or 1.9 a nm² (Cp is cyclopentadienyl, C5H5)", "note": "Its own record lists doubts. ", "rev-vdW-DF2": 0.09, "r²SCAN+rVV10": -0.16, "optB88-vdW": 0.12, "RPBE": 1.51}, {"member": "(EtCp)*, 3 in the cell, or 1.9 a nm² (EtCp is ethylcyclopentadienyl, C7H9)", "note": "Its own record lists doubts.", "rev-vdW-DF2": 0.1, "r²SCAN+rVV10": -0.15, "optB88-vdW": 0.11, "RPBE": 1.63}, {"member": "(MeCp)*, 3 in the cell, or 1.9 a nm² (MeCp is methylcyclopentadienyl, C6H7)", "note": "Its own record lists doubts.", "rev-vdW-DF2": 0.09, "r²SCAN+rVV10": -0.15, "optB88-vdW": 0.1, "RPBE": 1.64}, {"member": "hfac*, 3 in the cell, or 1.9 a nm² (hfac is hexafluoroacetylacetonate, C5HO2F6)", "note": "Its own record lists doubts.", "rev-vdW-DF2": -0.48, "r²SCAN+rVV10": -0.88, "optB88-vdW": -0.49, "RPBE": 1.55}, {"member": "Me-amd*, 4 in the cell, or 2.5 a nm² (Me-amd is N,N'-dimethylacetamidinate, C4H9N2)", "note": "Its own record lists doubts.", "rev-vdW-DF2": 0.3, "r²SCAN+rVV10": 0.02, "optB88-vdW": 0.31, "RPBE": 2.21}, {"member": "CH2CHCH2*, 3 in the cell, or 2.9 a nm²", "note": "Its own record lists doubts. ", "rev-vdW-DF2": 0.16, "r²SCAN+rVV10": -0.02, "optB88-vdW": 0.31, "RPBE": 2.16}, {"member": "PF3*, 3 in the cell, or 2.9 a nm²", "note": "Its own record lists doubts.", "rev-vdW-DF2": -0.25, "r²SCAN+rVV10": -0.48, "optB88-vdW": -0.24, "RPBE": 1.22}, {"member": "acac*, 5 in the cell, or 3.1 a nm² (acac is acetylacetonate, C5H7O2)", "note": "Its own record lists doubts. ", "r²SCAN+rVV10": 1.42, "optB88-vdW": 1.68, "RPBE": 3.51}, {"member": "I*, 5 in the cell, or 4.8 a nm²", "note": "Its own record lists doubts.", "rev-vdW-DF2": 0.39, "r²SCAN+rVV10": 0.19, "optB88-vdW": 0.38, "RPBE": 1.98}, {"member": "CO*, 8 in the cell, or 7.8 a nm²", "note": "Its own record lists doubts. ", "rev-vdW-DF2": 0.74, "r²SCAN+rVV10": 0.44, "optB88-vdW": 0.83, "RPBE": 2.76}, {"member": "Cl*, 8 in the cell, or 7.8 a nm²", "note": "Its own record lists doubts. ", "rev-vdW-DF2": 1.03, "r²SCAN+rVV10": 0.97, "optB88-vdW": 1.11, "RPBE": 2.91}, {"member": "F*, 12 in the cell, or 11.6 a nm²", "note": "Its own record lists doubts.", "rev-vdW-DF2": -1.62, "r²SCAN+rVV10": -2.01, "optB88-vdW": -1.61, "RPBE": 0.14}]}]}